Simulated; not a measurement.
{"formula": "W2MoS6", "space_group": "P-6m2", "property": "Raman spectrum", "method": {"name": "harmonic modes at Γ, from force constants by displacements in r²SCAN+rVV10, and Born charges and Raman tensors by perturbation theory in r²SCAN, with Placzek's formula for a powder's areas at 532 nm and 300 K, off resonance", "program": "The DFT code, with our own scripts for the modes, their symmetries and their areas", "known_error": "In our tests on 40 insulators, half of 110 measured Raman lines were met within 1.4%, and nine in ten within 7%; the line of largest area was the one that is measured strongest in 8 of 10 crystals (whose spectra we took from memory), and no efficiency was set against a measured one."}, "notes": ["Strongest means of largest area. Widths aren't calculated, and a narrow line may stand taller.", "Only a few kinds of bond are examined in naming a mode's motion, so it may also stretch others.", "Polar modes are given at their transverse frequencies, with only the Raman area that is scattered within about 15 cm⁻¹ of those. Their longitudinal and oblique waves scatter at other frequencies, and are left out of the lines, the total and the shares.", "Stability away from Γ wasn't calculated.", "The values leave out spin–orbit coupling."], "caution": "Some of these results are doubtful; see the notes after them.", "values": {"lines_allowed_by_symmetry": 12, "strongest_line_cm-1": 356, "strongest_line_percent_of_area": 40, "strongest_line_efficiency_1e-9_per_cm_per_sr": 1200, "total_efficiency_1e-9_per_cm_per_sr": 3100, "lines": [{"frequency_cm-1": 4, "symmetry": "E″", "area_percent_of_strongest": null, "kinetic_energy_and_motion": "W 74%, S 26%"}, {"frequency_cm-1": 25, "symmetry": "E′", "area_percent_of_strongest": null, "kinetic_energy_and_motion": "Mo 45%, S 36%, W 18%"}, {"frequency_cm-1": 33, "symmetry": "A1′", "area_percent_of_strongest": null, "kinetic_energy_and_motion": "W 75%, S 25%"}, {"frequency_cm-1": 286, "symmetry": "E″", "area_percent_of_strongest": "<1", "kinetic_energy_and_motion": "S 100%; stretches Mo–S"}, {"frequency_cm-1": 296, "symmetry": "E″", "area_percent_of_strongest": "<1", "kinetic_energy_and_motion": "S 100%; stretches W–S"}, {"frequency_cm-1": 297, "symmetry": "E′", "area_percent_of_strongest": "<1", "kinetic_energy_and_motion": "S 100%; stretches W–S"}, {"frequency_cm-1": 355, "symmetry": "E″", "area_percent_of_strongest": "<1", "kinetic_energy_and_motion": "S 74%, W 26%; stretches W–S"}, {"frequency_cm-1": 356, "symmetry": "E′", "area_percent_of_strongest": 100, "kinetic_energy_and_motion": "S 74%, W 26%; stretches W–S"}, {"frequency_cm-1": 385, "symmetry": "E′", "area_percent_of_strongest": 59, "kinetic_energy_and_motion": "S 60%, Mo 40%; stretches Mo–S"}, {"frequency_cm-1": 412, "symmetry": "A1′", "area_percent_of_strongest": 21, "kinetic_energy_and_motion": "S 100%; stretches Mo–S"}, {"frequency_cm-1": 425, "symmetry": "A1′", "area_percent_of_strongest": 70, "kinetic_energy_and_motion": "S 100%; stretches W–S"}, {"frequency_cm-1": 441, "symmetry": "A1′", "area_percent_of_strongest": "<1", "kinetic_energy_and_motion": "S 75%, W 25%; stretches W–S"}], "optical_modes_by_where_symmetry_allows_them": {"Raman": "4A1′ + 4E″", "infrared": "4A2″", "Raman and infrared": "4E′"}, "mean_electronic_permittivity": 10.49}, "structure": {"cell": {"a": 3.17, "c": 19.291}, "sites": [["W", "2g", 0, 0, 0.3231], ["Mo", "1c", "1/3", "2/3", 0], ["S", "2g", 0, 0, 0.0807], ["S", "2h", "1/3", "2/3", 0.2421], ["S", "2h", "1/3", "2/3", 0.4041]], "relaxed_in": "r²SCAN+rVV10", "starting_structure": "a calculated one from the Alexandria database"}, "ground_state": {"method": "r²SCAN+rVV10", "program": "dft", "energy_above_hull_meV_per_atom": 8, "magnetic_order": "none"}, "notes_on_the_results": {"notes": ["Its lines under 50 cm⁻¹ aren't counted among the strongest, in the shares or in the efficiencies. They lie close to the laser's own line, and their areas go nearly as the inverse square of an unsure frequency. As calculated, and in percent of the strongest line above 50 cm⁻¹, those areas are 103 at 4, 12 at 25 and 5 at 33 cm⁻¹.", "The line at 425 cm⁻¹ is 70% as strong as the strongest, so the calculation's error could make them change places.", "For the three strongest lines above 50 cm⁻¹, the sites with at least 15% of the kinetic energy are: S3 (37%), S2 (37%) and W (26%) in the E′ line at 356 cm⁻¹; S2 (51%) and S3 (45%) in the A1′ line at 425 cm⁻¹; S1 (60%) and Mo (40%) in the E′ line at 385 cm⁻¹. An element's sites are numbered in the structure's order.", "With a least direct gap of only 1.58 eV in r²SCAN+rVV10, the Raman strengths are rough, and in our test a gap of 1.2 eV gave ZnO the wrong strongest line. They grow fast as a gap narrows, so any error in the gap shows in them, and a laser of 2.33 eV that is near the real gap, or above it, gives other strengths, by resonance.", "The lowest frequency is too near zero to tell whether the crystal would distort, since for such a vibration a real one under 20 cm⁻¹ can't be told from an imaginary one.", "The remaining notes are on the crystal's structure and ground state.", "In a separate calculation of its elastic constants at 0 K, a strain lowered the structure's energy, so it came out mechanically unstable. These values are for it undistorted.", "At its size, the gap in r²SCAN+rVV10 is typically 20 to 40% too narrow, by our tests, and can be under half the real one."]}, "run_times": {"this_property": ["r²SCAN+rVV10 finite-difference Γ-point phonons with their ground state (9 atoms, 162 k-points): 26 s on 16 vCPUs (AMD EPYC).", "r²SCAN DFPT permittivity and Born charges with their ground state (9 atoms, 162 k-points, further k-points of its own for the field's response): 47 s on 16 vCPUs (Intel Xeon).", "r²SCAN DFPT Raman tensors and χ⁽²⁾ with their ground state (9 atoms, 98 k-points, 288-point k-mesh for the density and further k-points of its own for the field's response): 99 s on 16 vCPUs (Intel Xeon).", "Together these used 46 vCPU-minutes."]}}